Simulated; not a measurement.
{"formula": "RhPtAu2", "space_group": "P4mm", "property": "Bader charges", "method": {"name": "r²SCAN, with Bader's analysis of the density", "program": "our DFT code", "known_error": "In our tests on over 100 crystals, our DFT code's and VASP's mean charges of an element differed by 0.01 e in the median, and by about 0.3 e at most, in perchlorates, where our DFT code's match a calculation with all the electrons."}, "notes": ["Sites are numbered by element in the order of the structure's list, and are given only where an element's atoms differ by 0.05 e or more.", "A Bader charge is not an oxidation state: in a salt it's usually smaller, and in an alloy it also counts how the atoms share the space.", "Our own script averages the atoms' charges, and gives any maximum of the density on a bond between two like atoms of a non-metal or metalloid to those atoms.", "Electrons between the atoms, as in an electride, count as an atom's unless the density has a maximum there.", "The values leave out spin–orbit coupling.", "The remaining notes are on the crystal's structure and ground state.", "The magnetic orders were compared without spin–orbit coupling, which is strong on Rh, and can change which is lowest.", "r²SCAN can give a metal moments that are too large, or that the real one lacks, and can choose the wrong order."], "values": {"mean_charges_e": {"Rh": 0.23, "Pt": -0.13, "Au": -0.05}, "charges_of_unlike_sites_e": {"Au1": 0.0, "Au2": -0.09}, "mean_basin_volumes_Å3": {"Rh": 14.1, "Pt": 16.2, "Au": 17.0}}, "structure": {"cell": {"a": 2.815, "c": 8.118}, "sites": [["Rh", "1a", 0, 0, 0], ["Pt", "1b", 0.5, 0.5, 0.2242], ["Au", "1a", 0, 0, 0.4824], ["Au", "1b", 0.5, 0.5, 0.7508]], "relaxed_in": "r²SCAN", "starting_structure": "a calculated one from the Alexandria database"}, "ground_state": {"method": "r²SCAN", "program": "our DFT code", "energy_above_hull_meV_per_atom": 64, "magnetic_order": "antiferromagnetic"}, "run_times": {"this_property": ["Our DFT code, r²SCAN single point with Bader charges (8 atoms, 1,600 k-points, spin-polarised): 44 s on 16 vCPUs (AMD EPYC)."]}}